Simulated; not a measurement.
{"formula": "Ag2InAsTe4", "space_group": "I-4", "property": "band gap under pressure", "method": {"name": "r²SCAN+rVV10, from cells of slightly less and more volume with the shape and atoms relaxed, at 0 K", "program": "dft", "known_error": "In our tests of r²SCAN on nine mostly stiff crystals without moments, the gap's dE/d ln V was on average 1.0 eV from the measured one and its dE/dP 7 meV per GPa, though a soft crystal's error per GPa can be many times that."}, "notes": ["The slopes leave out spin–orbit coupling, which can change them.", "The remaining notes are on the crystal's structure and ground state.", "r²SCAN+rVV10 puts Cu's and Ag's filled d levels too high, so such a compound's gap is typically 0.6 to 1.1 eV too narrow, and can close."], "caution": "Some of these results are doubtful; see the notes after them.", "structure": {"cell": {"a": 6.487, "c": 12.683}, "sites": [["Ag", "2a", 0, 0, 0], ["Ag", "2c", 0, 0.5, 0.25], ["In", "2b", 0, 0, 0.5], ["As", "2d", 0, 0.5, 0.75], ["Te", "8g", 0.2457, 0.2498, 0.1255]], "relaxed_in": "r²SCAN+rVV10", "starting_structure": "a calculated one from the Alexandria database"}, "values": {"gap_slope_with_pressure_meV_per_GPa": 5.2, "gap_slope_with_log_volume_eV": -0.23, "least_direct_gap_slope_with_log_volume_eV": 2.07, "hydrostatic_bulk_modulus_GPa": 44.0}, "ground_state": {"method": "r²SCAN+rVV10", "program": "dft", "energy_above_hull_meV_per_atom": 110, "band_gap_eV": 0.71, "band_gap_with_spin_orbit_eV": 0.63, "magnetic_order": "none"}, "notes_on_the_results": {"notes": ["With 2% less and more volume (steps of 0.02 in ln V), and the shape and atoms relaxed, the pressure changes by +0.92 and −0.84 GPa, which is a bulk modulus of 44.0 GPa. Each 1% of volume changes a by 0.30% and c by 0.40%.", "The r²SCAN+rVV10 gap changes by +4 meV when squeezed and by −6 meV when stretched, so dE/d ln V is −0.23 eV and dE/dP is 5.2 meV per GPa.", "The least direct gap changes by −42 meV when squeezed and by +40 meV when stretched, so its dE/d ln V is 2.07 eV and its dE/dP is −47.1 meV per GPa.", "In this method a strain lowers the structure's energy, so it is mechanically unstable, and these results are for it with its symmetry kept.", "A slope of under 1 eV in the volume is within the method's error, so even its sign is unsure."]}, "run_times": {"this_property": ["r²SCAN+rVV10 relaxation in a fixed cell, 5 runs (8 atoms, 128 k-points): from 7 s (1 step) to 14 s (3 steps) on 16 vCPUs (AMD EPYC), summing to 54 s.", "r²SCAN+rVV10 single point with band energies, 3 runs (8 atoms, bands at 40 k-points): from 27 s to 30 s (both of those: 5×5×5 k-mesh) on 4 vCPUs (AMD EPYC), summing to 84 s.", "Together these used 20 vCPU-minutes."]}}